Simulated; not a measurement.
{"formula": "MnPd4Sb", "space_group": "C2/m", "property": "plasma frequency and Fermi velocity", "method": {"name": "r²SCAN", "program": "The DFT code and BoltzTraP2 26.3.1", "known_error": "In our tests on 28 metals, its plasma frequencies missed the measured ones by 13% in the median and were mostly too high, most of all in the magnets Fe and FeSn, at 1.7 and 2.6 times the measured."}, "notes": ["BoltzTraP2 interpolated the bands from 2458 irreducible k-points. The sums over the Fermi surface are at 300 K, without spin–orbit coupling. The plasma frequency is Drude's, unscreened. All electrons are taken to have one mean free path λ, which isn't calculated. Correlations that make electrons heavier are left out.", "These are the figures of the magnetic order that is given, and can change much with that order.", "The remaining notes are on the crystal's structure and ground state.", "r²SCAN can give a metal moments that are too large, or that the real one lacks, and can choose the wrong order."], "structure": {"cell": {"a": 4.619, "b": 9.034, "c": 4.623, "beta": 99.06}, "sites": [["Mn", "2a", 0, 0, 0], ["Pd", "4g", 0, 0.3402, 0], ["Pd", "4h", 0, 0.1586, 0.5], ["Sb", "2d", 0, 0.5, 0.5]], "relaxed_in": "r²SCAN", "starting_structure": "a calculated one from the Alexandria database"}, "values": {"plasma_frequency_eV": 4.16, "rms_fermi_velocity_1e5_m_per_s": 5.3, "resistivity_times_mean_free_path_1e-16_ohm_m2": 16.2, "lowest_plasma_frequency_eV": 3.93, "highest_plasma_frequency_eV": 4.55, "resistivity_times_mean_free_path_along_best_axis_1e-16_ohm_m2": 14.0, "resistivity_times_mean_free_path_along_worst_axis_1e-16_ohm_m2": 17.7}, "ground_state": {"method": "r²SCAN", "program": "dft", "energy_above_hull_meV_per_atom": 48, "magnetic_order": "antiferromagnetic"}, "notes_on_the_results": {"notes": ["The plasma frequency is 4.55 eV at 17° from a, 3.98 along b and 3.93 at 17° from the normal to the ab plane, with a root mean square of 4.16. On their own k-mesh, these sums have 0.38 states per eV and atom at the Fermi level.", "The resistivity times λ is 14.0 × 10⁻¹⁶ Ω m² at 12° from a, 17.4 at 12° from the normal to the ab plane and 17.7 along b, with a harmonic mean of 16.2."]}, "run_times": {"this_property": ["r²SCAN single point with band energies, 13 runs (12 atoms, 480 k-points, spin-polarised): from 40 s (bands at 115 k-points) to 81 s (bands at 409 k-points) on 16 vCPUs (AMD EPYC), summing to 15 min.", "BoltzTraP2, band interpolation and Boltzmann transport, 4 runs (12 atoms, 14 bands): from 10 s (115 irreducible k-points) to 49 s (2,458 irreducible k-points) on 4 vCPUs (AMD EPYC), summing to 84 s.", "Together these used 4.0 vCPU-hours."]}}